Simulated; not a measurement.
{"formula": "PbFeO(BO3)", "space_group": "Pnma", "property": "relaxed structure and ground state", "method": {"name": "B3LYP", "program": "dft", "in_general": "The crystal is relaxed with density functional theory in a plane-wave PAW code, using B3LYP, a hybrid functional that was fitted to molecules, with a fifth of exact exchange, with spin. DFT starts from a learned potential's guess (PET-MAD or PET-OMat) where that lies near the starting structure, and from the starting structure too where the guess goes far. A few collinear magnetic orders are tried wherever a moment survives, and the relaxation keeps the starting symmetry unless such an order lowers it. All this is at 0 K, for perfectly ordered crystals, without zero-point energy, spin–orbit coupling, a Hubbard U or long-range dispersion forces. Here r²SCAN relaxes each crystal first and searches its magnetic orders. B3LYP then relaxes it again on a coarser k-mesh, and its energy is corrected to the usual mesh by the change that r²SCAN shows between the two. In HSE06, where we tested it, that leaves an error of about 2 meV per atom in an insulator, and up to 20 in a metal. Where both functionals give a crystal no moments and a gap of over 0.15 eV, and r²SCAN shows that the coarser mesh displaces its structure, that is corrected in the same way.", "caveats": ["Spin–orbit coupling, which is left out, may narrow this gap. In our tests on 186 insulators with lead, pooled over methods from PBE and r²SCAN to hybrids and G₀W₀, it took 0.3 eV off the gap in the median, and up to 1.4."]}, "structure": {"cell": {"a": 7.446, "b": 6.054, "c": 8.285}, "sites": [["Pb", "4c", 0.0922, 0.25, 0.357], ["Fe", "4a", 0, 0, 0], ["B", "4c", 0.2766, 0.25, 0.7646], ["O", "4c", 0.1733, 0.25, 0.9023], ["O", "4c", 0.4077, 0.25, 0.3814], ["O", "8d", 0.1695, 0.5532, 0.1948]], "relaxed_in": "B3LYP", "starting_structure": "a measured one from the Crystallography Open Database", "before_relaxation": {"space_group": "Pnma", "cell": {"a": 7.009, "b": 5.941, "c": 8.334}, "sites": [["Pb", "4c", 0.0562, 0.25, 0.357], ["Fe", "4a", 0, 0, 0], ["B", "4c", 0.28, 0.25, 0.7657], ["O", "4c", 0.182, 0.25, 0.9106], ["O", "4c", 0.3929, 0.25, 0.3845], ["O", "8d", 0.1697, 0.5494, 0.195]]}}, "values": {"volume_Å3_per_atom": 13.34, "density_g_per_cm3": 6.01, "formation_energy_eV_per_atom": -1.975, "band_gap_eV": 3.51, "least_direct_gap_eV": 3.52, "magnetic_order": "antiferromagnetic", "net_spin_moment_μB_per_formula_unit": 0.0, "largest_atomic_spin_moment_μB": 3.93}, "measured": ["Measured at an unlisted temperature: a = 7.009 Å, b = 5.941 Å and c = 8.334 Å (Park et al., Chemistry of Materials, 2003; COD 4000265). The relaxed volume is 7.6% larger. In the measured cell, the relaxed fractional coordinates put every atom within 0.26 Å of its measured place."], "notes_on_the_results": {"notes": ["Relaxed PbFeO(BO₃): space group Pnma, 28 atoms in the primitive cell, 13.34 Å³ per atom, 6.01 g/cm³", "Neighbours: Pb has 4 O (2 at 2.35, 1 at 2.36 and 1 at 2.41 Å) [PbO₄, all to one side, with angles of 71, 79, 103 and 130°]. Fe has 6 O (2 at 1.93, 2 at 2.07 and 2 at 2.15 Å) [FeO₆ octahedron, uneven bonds, angles 82 to 98°]. B has 3 O at 1.38 Å. O1 has 1 B at 1.38 Å and 2 Fe at 2.15 Å. O2 has 2 Fe at 1.93 Å (103° apart) and 2 Pb at 2.36 and 2.41 Å. O3 has 1 B at 1.38 Å, 1 Fe at 2.07 Å (B–O–Fe 129°) and 1 Pb at 2.35 Å. The shortest Fe–Fe distance is 3.03 Å and Pb–Fe 3.39 Å.", "Formation energy: −1.975 eV per atom, from fcc Pb (space group Fm-3m), ferromagnetic bcc Fe (space group Im-3m), α-rhombohedral B (space group R-3m) and O₂ molecules.", "Magnetism: antiferromagnetic, with no net moment. Spins are opposed in all of the Fe–Fe pairs at 3.03 Å. The spins form alternating (010) layers, 3.0 Å apart. The moments within atomic spheres, whose radii are about 0.4 of each atom's shortest bond and so grow with it, are Fe ±3.93, O3 ±0.06 μB. r²SCAN searched the magnetic orders from 15 collinear starts, and its best with opposed spins was then relaxed in B3LYP, as were parallel spins. In B3LYP it lies 46 meV per Fe below them. In r²SCAN itself, the best order with opposed spins lies 76 meV per Fe below parallel spins.", "r²SCAN had relaxed the crystal to 12.64 Å³ per atom.", "Band gap (B3LYP): 3.51 eV, indirect, from the zone-boundary point k = (0.5, 0.5, 0.5) to the zone-boundary point k = (0, 0.5, 0). The least direct gap is 3.52 eV, at the zone-boundary point k = (0, 0.5, 0). Spin–orbit coupling, which is left out, may narrow this gap. In our tests on 186 insulators with lead, pooled over methods from PBE and r²SCAN to hybrids and G₀W₀, it took 0.3 eV off the gap in the median, and up to 1.4. On this structure r²SCAN's gap is 1.62 eV, and its least direct gap is 1.63 eV. Here k is in the reciprocal axes of the conventional cell."]}, "run_times": {"this_calculation": ["The learned potential PET-OMat, first guess at the structure, which DFT may not use (28 atoms): 12 s on 4 vCPUs (Intel Xeon).", "r²SCAN single point, 10 runs (28 atoms): from 9 s (24 k-points, light settings) to 21 s (36 k-points, spin-polarised) on 4 vCPUs (AMD EPYC), summing to 2.7 min.", "r²SCAN single point, 14 runs (spin-polarised): from 6 s (28 atoms, 24 k-points, light settings) to 36 s (56 atoms, 12 k-points, light settings) on 16 vCPUs (AMD EPYC), summing to 3.5 min.", "r²SCAN relaxation, 2 runs (28 atoms, 36 k-points, spin-polarised, 7 steps): 13 to 14 s each on 16 vCPUs (AMD EPYC).", "B3LYP single point, 2 runs (28 atoms, 16 k-points, spin-polarised): 44 to 45 s each on 16 vCPUs (AMD EPYC).", "PBEsol+U single point, 2 runs (28 atoms, 8 k-points, spin-polarised): 8 to 9 s each on 4 vCPUs (AMD EPYC).", "B3LYP single point, 2 runs (28 atoms, 16 k-points, spin-polarised): 3.0 to 7.8 min each on 16 vCPUs.", "B3LYP relaxation, 2 runs (28 atoms, 16 k-points, spin-polarised, 8 steps): 3.4 to 5.8 min each on 16 vCPUs.", "r²SCAN single point with band energies, 2 runs (28 atoms, 120 k-points, spin-polarised): 29 s (bands at 75 k-points) and 91 s (bands at 46 k-points) on 16 vCPUs.", "B3LYP single point with band energies (28 atoms, 24 k-points, bands at 2 k-points, spin-polarised): 95 s on 16 vCPUs (AMD EPYC).", "Together these used 7.9 vCPU-hours."]}}